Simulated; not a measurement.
{"material": "LaPdCd", "space_group": "P-62m (189)", "method": "Plane-wave PAW DFT in our DFT code, on a perfect, fully ordered crystal, which may really be disordered, or stable only at another pressure or temperature. The main method, r²SCAN, relaxed it at 0 K within its space group, and searched its primitive cell for a lower electronic or magnetic state. Its Fermi surface is in r²SCAN, PBEsol, LAK (the meta-GGA of Lebeda, Aschebrock and Kümmel), HSE06 and r²SCAN with spin–orbit coupling, all from that structure and any moments, with no further search. Spin–orbit coupling is left out unless it's named. The interpolated bands were cut into sheets at a row of energies, for a thermal mean at 295 K, and Chambers's formula was summed over the electrons' semiclassical orbits on them, without magnetic breakdown. Except in any section on phonons, the scattering isn't calculated. Every state is assumed to have either the same mean free path λ or the same relaxation time, whose size then cancels from the weak-field Hall coefficient. In r²SCAN, PBEsol and r²SCAN with spin–orbit coupling the sheets are the program's coarser ones, since the run with the usual ones failed. The Hall tensors for assumed scattering in r²SCAN, PBEsol and r²SCAN with spin–orbit coupling, at 295 K, and any bands' parts of them, come instead from further runs, in which our own code summed the weak-field limit of Chambers's formula over the sheets' triangles, with no orbits. Those sheets were cut at the usual accuracy.", "definitions": "The Hall tensor R is that of E = (R B) × J, and is negative for electrons. Its mean is a third of its trace. The Hall density is 1/|eR|, from that mean, and counts the carriers only for a single round pocket. ρλ is the resistivity times an equal path, and its mean is that of the mean conductivity. The Hall mobility is the size of the mean R over the mean resistivity, so in an anisotropic metal it mixes directions. It's left out where the anisotropy is extreme, or puts it above the mobility for every choice of axes. The ballistic conductance is per area of the named plane. x lies along a, y in the plane of a and b, and z at right angles to both.", "tests": "Our tests, as shares of a Hall tensor's largest component (or of 0.5e-10 m³/C, if that is more), for assumed scattering: in the main method, finer meshes and sheets moved about 4,000 metals' tensors at 0 K by a median 0.3%, about one in 100 by over 10%, and the worst by 56%. Our own sum over the triangles stands in for the orbits where the usual sheets failed, where ρλ differs over tenfold between directions, or where the tensors at 0 and 295 K lie very far apart. In PBEsol, VASP with BoltzTraP2 repeated 131 cells of up to 8 atoms within a median 2.5% for equal paths and 5% for equal times, though a tenth were over about 20% off, and the worst 73%. The finer settings moved the mean transverse magnetoresistance at 100 T nm by a median 0.3% of itself and up to 20%, where it's over 0.001%. HSE06's k-mesh is twice as coarse as the others', and neither it nor the phonons' meshes were tested.", "lab_check": "Our Hall coefficients missed their lab check, which was fixed beforehand for equal paths. In 15 nonmagnetic compounds at room temperature, two of them silicides and none an aluminide, the main method's differed from the measured ones by a median 59%, with one sign wrong, and 5 of 14 elements' signs were wrong too. For equal times the compounds' differed by 57%, with no sign wrong. With the phonons' own scattering they differed by 39%, with no sign wrong, in the 14 that gave a value. Most of the measurements are of films or were read off figures, and three doubtful ones were left out. Other studies of three of our worst misses, which we looked for only afterwards, differ from those used by up to tenfold and lie nearer to ours, so these figures may overstate our errors up to twofold.", "series": ["Crystals in P-62m with 3 La, 1+2 Pd and 3 X in the primitive cell: Hall coefficients"], "doubts": ["Some of these results are doubtful; see the notes after them."], "with_the_phonons'_scattering": "Its phonons weren't calculated, so its stability is unchecked too.", "Hall_coefficient_at_295_K_for_assumed_scattering_1e-10_m3_C": {"r²SCAN": {"equal_mean_free_paths": {"field along a": -1.28, "field along c": -1.48, "mean": -1.34}, "equal_relaxation_times": {"field along a": -3.81, "field along c": -1.63, "mean": -3.08}}, "PBEsol": {"equal_mean_free_paths": {"field along a": -1.44, "field along c": -2.2, "mean": -1.69}, "equal_relaxation_times": {"field along a": -3.87, "field along c": -2.07, "mean": -3.27}}, "LAK": {"equal_mean_free_paths": {"field along a": -1.01, "field along c": -2.03, "mean": -1.35}, "equal_relaxation_times": {"field along a": -3.8, "field along c": -2.51, "mean": -3.37}}, "HSE06": {"equal_mean_free_paths": {"field along a": -0.377, "field along c": -3.26, "mean": -1.34}, "equal_relaxation_times": {"field along a": -2.99, "field along c": -4.91, "mean": -3.63}}, "r²SCAN with spin–orbit coupling": {"equal_mean_free_paths": {"field along a": -1.34, "field along c": -0.125, "mean": -0.935}, "equal_relaxation_times": {"field along a": -3.7, "field along c": -1.01, "mean": -2.8}}}, "its_mean_for_equal_paths": {"sign": "All 5 methods with a value have it negative, though they share that assumption.", "range_across_methods_1e-10_m3_C": 0.755, "as_percent_of_their_mean_size": 57.0}, "from_that_mean": {"r²SCAN": {"sign": "as of electrons", "Hall_density_1e22_per_cm3": 4.65, "Hall_density_per_atom": 1.11, "Hall_mobility_for_each_nm_of_path_cm2_V_s": 0.749}, "PBEsol": {"sign": "as of electrons", "Hall_density_1e22_per_cm3": 3.69, "Hall_density_per_atom": 0.883, "Hall_mobility_for_each_nm_of_path_cm2_V_s": 0.951}, "LAK": {"sign": "as of electrons", "Hall_density_1e22_per_cm3": 4.62, "Hall_density_per_atom": 1.1, "Hall_mobility_for_each_nm_of_path_cm2_V_s": 0.732}, "HSE06": {"sign": "as of electrons", "Hall_density_1e22_per_cm3": 4.66, "Hall_density_per_atom": 1.11, "Hall_mobility_for_each_nm_of_path_cm2_V_s": 0.72}, "r²SCAN with spin–orbit coupling": {"sign": "as of electrons", "Hall_density_1e22_per_cm3": 6.67, "Hall_density_per_atom": 1.6, "Hall_mobility_for_each_nm_of_path_cm2_V_s": 0.516}}, "by_band_in_r²SCAN_for_equal_paths": {"about": "The bands near the Fermi level, upwards in energy, but for those with next to no part. Two that a screw axis sticks together on a face of the zone count as one.", "bands": [{"percent_of_the_conductivity": 26.4, "part_of_the_mean_Hall_coefficient_1e-10_m3_C": 1.45}, {"percent_of_the_conductivity": 34.8, "part_of_the_mean_Hall_coefficient_1e-10_m3_C": -1.53}, {"percent_of_the_conductivity": 23.1, "part_of_the_mean_Hall_coefficient_1e-10_m3_C": -0.439}, {"percent_of_the_conductivity": 15.6, "part_of_the_mean_Hall_coefficient_1e-10_m3_C": -0.801}, {"percent_of_the_conductivity": 0.0, "part_of_the_mean_Hall_coefficient_1e-10_m3_C": -0.023}]}, "magnetoresistance": {"about": "The rise of the resistivity in a field, in % and to no finer than 0.001, for equal paths. It depends only on the field times the path. A mean is over fields and currents along x, y and z. These values have no lab check.", "transverse_mean": {"r²SCAN": {"100 T nm": 3.2, "1000 T nm": 68.0}, "PBEsol": {"100 T nm": 3.2, "1000 T nm": 69.0}, "LAK": {"100 T nm": 3.1, "1000 T nm": 69.0}, "HSE06": {"100 T nm": 3.2, "1000 T nm": 68.0}, "r²SCAN with spin–orbit coupling": {"100 T nm": 3.0, "1000 T nm": 66.0}}, "longitudinal_mean": {"r²SCAN": {"100 T nm": 1.6, "1000 T nm": 28.0}, "PBEsol": {"100 T nm": 1.7, "1000 T nm": 29.0}, "LAK": {"100 T nm": 1.5, "1000 T nm": 28.0}, "HSE06": {"100 T nm": 1.5, "1000 T nm": 28.0}, "r²SCAN with spin–orbit coupling": {"100 T nm": 1.5, "1000 T nm": 28.0}}, "in_r²SCAN_at_100_T_nm": {"field along x": {"current along x": 2.2, "current along y": 4.7, "current along z": 1.2}, "field along y": {"current along x": 4.7, "current along y": 2.2, "current along z": 1.2}, "field along z": {"current along x": 3.6, "current along y": 3.6, "current along z": 0.42}}}, "Fermi_surface": {"r²SCAN": {"rho_lambda_1e-16_ohm_m2": {"along a": 23.5, "along c": 12.1, "mean": 17.9}, "mean_speed_1e5_m_s": 4.1, "ballistic_conductance_1e15_S_m2": {"(0001)": 0.511, "(10-10)": 0.338, "(11-20)": 0.34, "(10-11)": 0.493}}, "PBEsol": {"rho_lambda_1e-16_ohm_m2": {"along a": 22.7, "along c": 12.4, "mean": 17.8}, "mean_speed_1e5_m_s": 3.91, "ballistic_conductance_1e15_S_m2": {"(0001)": 0.503, "(10-10)": 0.347, "(11-20)": 0.349, "(10-11)": 0.49}}, "LAK": {"rho_lambda_1e-16_ohm_m2": {"along a": 24.9, "along c": 12.2, "mean": 18.5}, "mean_speed_1e5_m_s": 4.05, "ballistic_conductance_1e15_S_m2": {"(0001)": 0.509, "(10-10)": 0.325, "(11-20)": 0.325, "(10-11)": 0.485}}, "HSE06": {"rho_lambda_1e-16_ohm_m2": {"along a": 25.2, "along c": 12.2, "mean": 18.6}, "mean_speed_1e5_m_s": 4.76, "ballistic_conductance_1e15_S_m2": {"(0001)": 0.507, "(10-10)": 0.322, "(11-20)": 0.322, "(10-11)": 0.483}}, "r²SCAN with spin–orbit coupling": {"rho_lambda_1e-16_ohm_m2": {"along a": 24.2, "along c": 12.1, "mean": 18.1}, "mean_speed_1e5_m_s": 4.07, "ballistic_conductance_1e15_S_m2": {"(0001)": 0.511, "(10-10)": 0.332, "(11-20)": 0.332, "(10-11)": 0.491}}}, "at_0_K": {"Hall_coefficient_1e-10_m3_C": {"r²SCAN": {"equal_mean_free_paths": {"field along a": -0.217, "field along c": -1.23, "mean": -0.556}, "equal_relaxation_times": {"field along a": -3.87, "field along c": -1.04, "mean": -2.93}}}, "largest_change_of_a_component_with_finer_meshes_and_sheets_in_r²SCAN": {"equal_mean_free_paths": {"1e-10_m3_C": 0.002, "percent_of_the_largest_component": 0.2}, "equal_relaxation_times": {"1e-10_m3_C": 0.008, "percent_of_the_largest_component": 0.2}}}, "copper_calculated_likewise": {"Hall_coefficient_at_295_K_1e-10_m3_C": {"with_the_phonons'_scattering": {"r²SCAN": -0.399, "PBEsol": -0.389, "RPBE": -0.477}, "equal_mean_free_paths": {"r²SCAN": -0.357, "PBEsol": -0.358, "LAK": -0.35, "HSE06": -0.375}, "equal_relaxation_times": {"r²SCAN": -0.452, "PBEsol": -0.453, "LAK": -0.444, "HSE06": -0.472}}, "transverse_magnetoresistance_at_100_T_nm_percent": {"r²SCAN": 0.027, "PBEsol": 0.027, "LAK": 0.027, "HSE06": 0.028}}, "structure_in_r²SCAN": {"conventional_cell": {"lengths_A": [7.7651, 7.7651, 4.1232], "angles_deg": [90.0, 90.0, 120.0]}, "primitive_vectors_A": [[7.7651, 0.0, 0.0], [-3.8825, 6.7248, 0.0], [0.0, 0.0, 4.1232]], "fractional_sites": [["La", 0.4101, 0.0, 0.0], ["La", 0.0, 0.4101, 0.0], ["La", 0.5899, 0.5899, 0.0], ["Pd", 0.0, 0.0, 0.0], ["Pd", 0.3333, 0.6667, 0.5], ["Pd", 0.6667, 0.3333, 0.5], ["Cd", 0.7548, 0.0, 0.5], ["Cd", 0.0, 0.7548, 0.5], ["Cd", 0.2452, 0.2452, 0.5]]}, "notes_on_the_results": {"doubts": ["In HSE06 the program warned of a possible lower state, with a gap or unpaired spins, though true metals can get that warning too. None was searched for."]}, "run_times": ["r²SCAN relaxation of the crystal, with a search for lower electronic states, in our DFT code (9 atoms): 184 s on 32 vCPUs (AMD EPYC 9755).", "r²SCAN Fermi sheets at 295 K, with their orbits in a magnetic field, in our DFT code, in which at least one calculation stopped for want of memory: 114 s on 16 vCPUs (AMD EPYC).", "r²SCAN Fermi sheets at 295 K, with their orbits in a magnetic field, in our DFT code (9 atoms): 72 s on 16 vCPUs (AMD EPYC).", "r²SCAN Fermi sheets at 0 K, with their orbits in a magnetic field, in our DFT code, 2 runs (9 atoms): 124 to 132 s each on 16 vCPUs (Intel Xeon).", "PBEsol Fermi sheets at 295 K, with their orbits in a magnetic field, in our DFT code, in which at least one calculation stopped for want of memory: 95 s on 16 vCPUs (AMD EPYC).", "PBEsol Fermi sheets at 295 K, with their orbits in a magnetic field, in our DFT code (9 atoms): 63 s on 16 vCPUs (Intel Xeon).", "LAK Fermi sheets at 295 K, with their orbits in a magnetic field, in our DFT code (9 atoms): 328 s on 16 vCPUs (Intel Xeon).", "HSE06 Fermi sheets at 295 K, with their orbits in a magnetic field, in our DFT code (9 atoms): 399 s on 16 vCPUs (AMD EPYC).", "r²SCAN with spin–orbit coupling Fermi sheets at 295 K, with their orbits in a magnetic field, in our DFT code, in which at least one calculation stopped for want of memory: 425 s on 16 vCPUs (AMD EPYC).", "r²SCAN with spin–orbit coupling Fermi sheets at 295 K, with their orbits in a magnetic field, in our DFT code (9 atoms): 99 s on 16 vCPUs (AMD EPYC).", "r²SCAN Fermi sheets at 295 K, for the sum over their triangles, in our DFT code (9 atoms): 240 s on 16 vCPUs (AMD EPYC).", "PBEsol Fermi sheets at 295 K, for the sum over their triangles, in our DFT code (9 atoms): 164 s on 16 vCPUs (AMD EPYC).", "r²SCAN with spin–orbit coupling Fermi sheets at 295 K, for the sum over their triangles, in our DFT code (9 atoms): 1,422 s on 16 vCPUs (Intel Xeon)."]}